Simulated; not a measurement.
{"formula": "K2PmYS4", "space_group": "P2/m", "property": "relaxed structure and formation energy", "method": {"name": "r²SCAN+rVV10", "program": "our DFT code"}, "notes": ["A learned potential took the relaxation's first steps, and DFT finished it. No distortion of lower symmetry was looked for, except any that an order of spins or orbitals brings, so the crystal may be unstable against one.", "The hull is built from a list of measured and predicted phases of these elements, in the same method. Most of those were relaxed by a learned potential and then loosely by DFT, which in a few left the potential's cell as it was.", "The density takes Pm's mass number as 145.", "A label such as K1 counts that element's sites, in the structure's order.", "The formation energy is relative to bcc K, double hcp Pm, hcp Y (ferromagnetic in r²SCAN+rVV10, unlike the real metal; the moments lower that metal by about 40 meV per Y atom) and orthorhombic S₈.", "Our list of phases has no other structure of this formula, so none was compared.", "Pm is calculated as trivalent, with its 4f electrons held in the core, so their moment and levels are left out. Its PAW file is pslibrary's, regenerated with an added f projector that was set by agreement with VASP.", "Holding 4f in the core leaves false steps in formation energy from one lanthanide to the next. The energy above the hull mostly cancels these steps. A frozen 4f shell overstates the lanthanides' contraction. In our r²SCAN tests against measured cells, insulators' volumes were typically 2% too large with Pr or Nd and 1 to 2% too small with Dy to Tm, against 0.5% too large with Y, La or Lu.", "Promethium has no stable isotope, so this crystal is radioactive.", "The gap in r²SCAN+rVV10 is usually too narrow, but the 4f levels that are left out, above all Pr's and Tb's, can really lie inside a wide gap, and make the real one narrower still."], "structure": {"cell": {"a": 7.073, "b": 4.083, "c": 7.649, "beta": 107.95}, "sites": [["K", "1a", 0, 0, 0], ["K", "1e", 0.5, 0.5, 0], ["Pm", "1f", 0, 0.5, 0.5], ["Y", "1g", 0.5, 0, 0.5], ["S", "2m", 0.2421, 0, 0.7083], ["S", "2n", 0.2705, 0.5, 0.2944]], "relaxed_in": "r²SCAN+rVV10", "before_relaxation": {"source": "a calculated one from the Alexandria database", "space_group": "P2/m", "cell": {"a": 7.121, "b": 4.112, "c": 7.756, "beta": 107.8}, "sites": [["K", "1a", 0, 0, 0], ["K", "1e", 0.5, 0.5, 0], ["Pm", "1f", 0, 0.5, 0.5], ["Y", "1g", 0.5, 0, 0.5], ["S", "2m", 0.2406, 0, 0.7053], ["S", "2n", 0.2711, 0.5, 0.297]]}}, "values": {"formation_energy_eV_per_atom": -2.181, "energy_above_hull_meV_per_atom": 3, "band_gap_eV": 2.58, "gap_is_direct": true, "least_direct_gap_eV": 2.58, "density_g_per_cm3": 3.48, "volume_Å3_per_atom": 26.27, "magnetic_order_without_4f_moments": "none", "dimensions_of_bonding": 3, "is_polar": false, "nearest_neighbours_Å": {"Y–S": 2.77, "Pm–S": 2.82, "K–S": 3.16}, "neighbours": {"K1": "6 S at 3.20 Å [KS₆ octahedron, angles 79 to 101°]", "K2": "6 S at 3.16 Å [KS₆ octahedron, angles 79 to 101°]", "Pm": "6 S (4 at 2.82 and 2 at 2.83 Å) [PmS₆ octahedron, angles 85 to 95°]", "Y": "6 S (2 at 2.77 and 4 at 2.78 Å) [YS₆ octahedron, angles 85 to 95°]", "S1": "1 Y at 2.77 Å, 2 Pm at 2.82 Å and 3 K (2 at 3.16 and 1 at 3.20 Å)", "S2": "2 Y at 2.78 Å, 1 Pm at 2.83 Å and 3 K (1 at 3.16 and 2 at 3.20 Å)"}, "lowest_mixture_of_other_formulas": [{"formula": "KPmS2", "space_group": "R-3m", "share_of_atoms": 0.5, "formation_energy_eV_per_atom": -2.164, "structure_is_by_analogy": true}, {"formula": "KYS2", "space_group": "R-3m", "share_of_atoms": 0.5, "formation_energy_eV_per_atom": -2.206, "structure_is_from": "the Materials Project"}], "energy_above_that_mixture_meV_per_atom": 3}, "notes_on_the_results": {"notes": ["Through its 6 S, Pm shares edges with 2 Pm and 4 Y. Through its 6 S, Y shares edges with 4 Pm and 2 Y. That count leaves out K.", "No moments survive from a start with parallel spins.", "The band gap is direct, at Γ. The conduction bands are as low at the zone-boundary point k = (0.5, 0.5, −0.5), to within 0.01 eV. Here k is in the reciprocal axes of the conventional cell."], "on_the_method": {"known_error": "On compounds with a large volume per atom in our tests, it missed measured formation enthalpies by 0.06 eV per atom and volumes by 1.7% on average. Its competing phases and elements may have used any of our builds. Put on one zero, their energies agreed within 0.13 meV per atom in nine of ten, but about one magnetic run in fifty ended in another state."}}, "run_times": {"relaxation_and_ground_state": ["The learned potential PET-OMat, first guess at the structure, which DFT may not use (8 atoms): 9 s on 4 vCPUs (AMD EPYC).", "Our DFT code, r²SCAN+rVV10 single point, 2 runs (8 atoms): 11 s (48 k-points, spin-polarised) and 14 s (200 k-points) on 4 vCPUs (Intel Xeon).", "Our DFT code, r²SCAN+rVV10 relaxation (8 atoms, 48 k-points, 5 steps): 23 s on 4 vCPUs (Intel Xeon).", "Our DFT code, r²SCAN+rVV10 single point with band energies (8 atoms, 48 k-points, bands at 111 k-points): 8 s on 16 vCPUs (Intel Xeon).", "Our DFT code, r²SCAN+rVV10 single point with band energies (8 atoms, 48 k-points, bands at 21 k-points): 9 s on 4 vCPUs (Intel Xeon).", "Together these used 6.5 vCPU-minutes."]}}